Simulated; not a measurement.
{"formula": "Ba2Sr3CaMg2Si4O16", "space_group": "Pm", "property": "elastic stiffness", "method": {"name": "r²SCAN, from the stresses under small strains with the atoms relaxed, at 0 K", "program": "dft", "known_error": "In our tests of r²SCAN on semiconductors and insulators without moments, the bulk modulus was typically 6% from the measured one (167 crystals), and the shear modulus 4%, mostly too high (57)."}, "notes": ["The remaining notes are on the crystal's structure and ground state.", "The gap in r²SCAN is typically 20 to 30% too narrow, by our tests."], "caution": "Some of these results are doubtful; see the notes after them.", "structure": {"cell": {"a": 6.969, "b": 5.479, "c": 9.485, "beta": 90}, "sites": [["Ba", "1a", 0, 0, 0], ["Ba", "1b", 0.0003, 0.5, 0.5001], ["Sr", "1a", 0.3411, 0, 0.668], ["Sr", "1a", 0.6612, 0, 0.3333], ["Sr", "1b", 0.341, 0.5, 0.1655], ["Ca", "1b", 0.6681, 0.5, 0.8341], ["Mg", "1a", 0.5004, 0, 0.9987], ["Mg", "1b", 0.5005, 0.5, 0.5017], ["Si", "1a", 0.23, 0, 0.3336], ["Si", "1a", 0.7723, 0, 0.669], ["Si", "1b", 0.2262, 0.5, 0.8332], ["Si", "1b", 0.7723, 0.5, 0.1644], ["O", "1a", 0.0004, 0, 0.3333], ["O", "1a", 0.0016, 0, 0.6675], ["O", "1a", 0.3249, 0, 0.1752], ["O", "1a", 0.6782, 0, 0.8271], ["O", "1b", 0.0016, 0.5, 0.1659], ["O", "1b", 0.3205, 0.5, 0.6749], ["O", "1b", 0.6776, 0.5, 0.3234], ["O", "1b", 0.9941, 0.5, 0.8336], ["O", "2c", 0.3216, 0.2628, 0.9121], ["O", "2c", 0.3242, 0.2375, 0.413], ["O", "2c", 0.6777, 0.2395, 0.5912], ["O", "2c", 0.6781, 0.2641, 0.0836]], "relaxed_in": "r²SCAN", "starting_structure": "a calculated one from the Alexandria database"}, "values": {"bulk_modulus_GPa": null, "shear_modulus_GPa": null, "young_modulus_GPa": null, "poisson_ratio": null, "elastically_stable": null, "elastic_constants_GPa": null, "density_g_per_cm3": 4.56}, "ground_state": {"method": "r²SCAN", "program": "dft", "energy_above_hull_meV_per_atom": 7, "magnetic_order": "none"}, "notes_on_the_results": {"notes": ["A strain of about 1% moves atoms by up to 0.23 Å, too far for the stresses to be taken as linear in it, so there are no reliable elastic constants. The crystal is very soft along that motion, or unstable. Atoms of the site O4, counting that element's sites in the structure's order, move furthest, one of them roughly along b, under the strain ε₂ = +1%, ε₄ = −1.5% (x along a and y in the plane of a and b).", "A linear fit to the stresses all the same gives, in GPa, C₁₁ = 269, C₁₂ = 49.6, C₁₃ = 50.0, C₂₂ = 197, C₂₃ = 70.7, C₃₃ = 200, C₄₄ = 61.4, C₅₅ = 61.4, C₆₆ = 61.4, C₁₅ = −0.1, C₂₅ = 0.1, C₃₅ = 0.3, C₄₆ = −0.3 (atoms relaxed under strains of about 1%, x along a and y in the plane of a and b). Hill's mean of those gives a bulk modulus of 111 GPa and a shear modulus of 68.5 GPa. These numbers may be far off, and don't count as results."]}, "run_times": {"this_property": ["r²SCAN relaxation in a fixed cell for the elastic constants, 8 runs (28 atoms, 48 k-points): from 26 s (5 steps) to 69 s (8 steps) on 16 vCPUs (AMD EPYC), summing to 6.1 min."]}}